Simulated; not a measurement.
{"what": "Modifying a surface, as before an etch: NH₂ replaced by F, on β-Si₃N₄(10-10) with 4.5 NH₂ and 4.5 NH per nm²", "coverage": "4 exchanges in the cell, which is 3.0 per nm², or 2/3 for each (1×1) cell of the unreconstructed face", "series": "The coverage changes, through 1, 2, 4 and 6 in the cell.", "method": "Plane-wave PAW DFT in our DFT code, with a smooth cutoff centred on 570 eV, a Γ-centred 2×2 mesh, a dipole correction, and Gaussian smearing of 0.02 eV, extrapolated to zero. Slabs and gases were relaxed in r²SCAN+rVV10. RPBE, rev-vdW-DF2 and HSE06 are single points on the r²SCAN+rVV10 structures and lattice, and of those only rev-vdW-DF2 has dispersion. The cell keeps the untreated lattice, so a modified layer can be strained. Energies have no zero-point, thermal or spin–orbit terms, and none is a barrier. Each slab's energy had a search for lower electronic states, spin-polarised ones included (a lighter one in HSE06). Each gas is the lowest of a few shapes, in each functional's own lowest spin, which needn't be the measured ground state.", "starting_surface": "H₃₀N₅₄Si₃₆, over 132.4 Å². The slab was cut from the bulk crystal, with six planes of Si. Its lowest layers are held at the bulk's places, and their cut bonds are capped with H. Its top was annealed with the learned potential PET-MAD-S 1.6, and r²SCAN+rVV10 then chose among several forms.", "search": "Basin hopping with short anneals, on the learned potentials PET-MAD-XS and PET-MAD-S (1.6), which have no spin, tried 5,022 structures, with the added atoms on the surface, in its bonds and beneath it. The lowest structures with other added elements were also tried here, first on a learned potential. The surface's own atoms could move, but none was added or lost beyond the exchange, which fixes only the net composition. A structure didn't count if a molecule had come off (but for a hydride that hydrogen bonds hold), if two like added atoms had bonded, if one lay among the held atoms, or if it stood over 6 Å above the starting top. DFT calculated 9 of them and relaxed 5, with PET-MAD-S choosing the optimiser's steps. The lowest in this cell needn't be the real surface's form, nor one that it can reach.", "known_errors": "This surface's values haven't been checked against measurements. On elemental metals, r²SCAN+rVV10 overbound 14 measured adatoms by a mean 12% of their bonds (0.41 eV), and RPBE erred by 5%. Against nine measured enthalpies of reactions among main-group gases, the bare electronic energies were off by a mean 2% (0.16 eV) in r²SCAN+rVV10, 8% in RPBE, 5% in rev-vdW-DF2 and 2% in HSE06. Against four of tungsten's fluorides, which also lack spin–orbit coupling, r²SCAN+rVV10 overbound by a mean 7% (0.9 eV). Removal energies haven't been checked against measurements, and aren't etch rates. They can jump by several eV between coverages, with how well the hole heals. Of about 1,600 whose remaining atoms another calculation also reached, a fifth were over 10% lower with the rest in its lowest known form. RPBE's removal energies can be far below the others'. In one test each on Si, TiN and HfO₂, relaxing the slabs in RPBE at its own volume raised them by 1, 5 and 19% (up to 0.65 eV), which closed under a fifth of that difference. A second search, twice as hard and from another seed, ended over 0.05 eV a cell above or below the first in 3 of 78 plain overlayers, and in 33 of 76 rebuilt layers. Those 33 differed by a median 3% of the mean reaction energy (0.04 eV), and four by over 10%. On the same structures and one k-point, VASP differed from our DFT code by a mean 0.7% in both 173 reaction energies (0.01 eV) and 100 removal energies (0.03 eV).", "lowest_structure_in_r²SCAN+rVV10": "The added atoms lie on the surface, and break none of its back bonds.", "reaction_energies_eV (negative is downhill)": [{"reaction": "NH₂(surface) + HF(g) → F(surface) + NH₃(g)", "mean_from_the_starting_surface": {"r²SCAN+rVV10": -1.09, "RPBE": -1.14, "rev-vdW-DF2": -1.0, "HSE06": -1.09}, "methods_on_its_sign": "they agree", "mean_from_2_to_4_in_the_cell": {"r²SCAN+rVV10": -1.03, "RPBE": -1.09, "rev-vdW-DF2": -0.95, "HSE06": -1.03}}, {"reaction": "NH₂(surface) + 1/2 F₂(g) → F(surface) + 1/2 N₂(g) + H₂(g)", "mean_from_the_starting_surface": {"r²SCAN+rVV10": -2.91, "RPBE": -3.04, "rev-vdW-DF2": -2.87, "HSE06": -2.88}, "methods_on_its_sign": "they agree"}], "the_modified_layer": {"about": "All in r²SCAN+rVV10, as means over each group. For the surface's own atoms, two numbers are the values before and after the modification. Bonds are judged by distance. A back bond joins two of the starting surface's atoms, other than H and terminal groups, and counts as broken once it's 25% longer or another atom has gone into it. ICOHP (more negative for a stronger covalent bond, and not a bond energy) and the bond order ICOBI come from our DFT code's own, still provisional projection, and compare only between bonds of the same elements. Bader's charges are left out where their basins are in doubt. Löwdin's depend on the projection, and show only trends.", "added_atoms": [{"atoms": "4 F, bonded to 1 Si", "height_over_those_Å": 1.59, "Bader_charge_e": -0.88, "Löwdin_charge_e": -0.49, "F–Si": {"length_Å": 1.603, "ICOHP_eV": -8.49, "ICOBI": 0.62}}], "lowest_and_highest_added_atom_over_the_starting_top_Å": [-0.7, -0.7], "mean_distance_to_the_nearest_like_added_atom_Å": {"F": 2.9}, "the_surface's_atoms": [{"atoms": "4 Si, bonded to 1 F of the added atoms", "rise_Å": -0.07, "Bader_charge_e": [3.21, 3.26], "change_of_Löwdin_charge_e": 0.13, "back_bonds_an_atom": {"before": 3.0, "kept": 3.0}, "kept_back_bonds": {"to": "N", "length_Å": [1.733, 1.712], "ICOHP_eV": [-8.15, -8.49], "ICOBI": [0.793, 0.821]}}], "broken_back_bonds_in_the_cell": 0}, "levels_eV": {"about": "The edges are the highest filled and lowest empty levels on the mesh, from the vacuum over the top face. The whole slab's are often states of its untreated back, so the upper half's take only levels with a third or more of their weight above about the starting slab's middle, and can jump by 1 eV or more as a level crosses that share. They are a thin slab's, which may be surface states, and aren't the bulk's ionisation energy or electron affinity.", "edges": {"r²SCAN+rVV10": {"before": {"whole_slab": [-4.79, -0.71], "upper_half": [-4.79, -0.71]}, "after": {"whole_slab": [-5.55, -0.97], "upper_half": [-5.55, -0.97]}}, "HSE06": {"before": {"whole_slab": [-5.43, -0.76], "upper_half": [-5.43, -0.76]}, "after": {"whole_slab": [-6.24, -0.93], "upper_half": [-6.24, -0.93]}}}, "rise_of_the_vacuum_level_over_the_held_atoms'_potential": {"r²SCAN+rVV10": 0.96, "RPBE": 0.93, "rev-vdW-DF2": 0.93, "HSE06": 1.0}}, "other_structures": {"others_that_r²SCAN+rVV10_relaxed_to_within_0.01_to_0.2_eV_a_cell": 2, "some_with_other_sites_or_bonds (which needn't be the next lowest)": [{"r²SCAN+rVV10_energy_above_this_one_eV_a_cell": 1.09, "added_atoms": "3 F bonded to 1 Si; 1 F bonded to 1 Si, with at least one of those over 0.6 Å above it. Broken bonds of the surface's own: 0."}]}, "structure": {"about": "Relaxed in r²SCAN+rVV10, in Cartesian Å, and without its 60 deepest atoms.", "cell": [[11.558, 0.0, 0.0], [-1.572, 11.451, 0.0], [0.0, 0.0, 29.0]], "added": ["F -0.96 11.01 10.37", "F 5.60 5.28 10.37", "F 7.79 3.37 10.37", "F 1.22 9.10 10.37"], "others": ["H 9.34 2.00 11.10", "H 2.77 7.73 11.10", "H 10.62 0.92 11.10", "H 4.05 6.64 11.10", "N 10.12 1.63 10.59", "N 3.56 7.36 10.59", "H 6.99 8.87 9.27", "H 2.00 3.14 9.27", "H 9.22 6.92 9.27", "H 4.24 1.19 9.26", "H -0.13 5.00 9.26", "H 4.87 10.72 9.26", "Si 10.10 1.61 8.89", "Si 3.53 7.34 8.89", "Si -0.86 11.13 8.78", "Si 5.70 5.41 8.78", "Si 7.89 3.50 8.78", "Si 1.33 9.23 8.78", "N 7.33 5.07 8.36", "N 0.77 10.79 8.36", "N 5.15 6.97 8.36", "N 0.16 1.24 8.36", "N 2.95 8.88 8.36", "N 9.51 3.16 8.36", "N 4.15 1.44 8.29", "N 9.14 7.16 8.29", "N 4.77 10.98 8.29", "N -0.22 5.26 8.29", "N 6.96 9.08 8.28", "N 1.96 3.35 8.28", "N 9.04 0.42 8.16", "N 2.47 6.15 8.16", "N 9.64 9.95 8.14", "N 6.83 2.31 8.14", "N 0.27 8.04 8.14", "N 4.65 4.22 8.14", "Si 7.40 0.73 7.68", "Si 8.00 10.29 7.68", "Si 0.83 6.46 7.68", "Si 3.01 4.56 7.68", "Si 10.19 8.36 7.67", "Si 5.19 2.64 7.67", "Si 1.06 2.28 7.31", "Si 6.05 8.01 7.31", "Si 10.43 4.19 7.31", "Si 3.86 9.92 7.31", "Si 3.25 0.38 7.30", "Si 8.24 6.10 7.30"]}, "run_times": ["r²SCAN+rVV10 relaxation of the starting surface in our DFT code, with other functionals' single points (120 atoms): 302 s on 16 vCPUs (AMD EPYC).", "r²SCAN+rVV10 relaxations of a gas in our DFT code, with other functionals' single points, 5 runs (2 to 4 atoms): 29 to 1,851 s each on 8 vCPUs (AMD EPYC).", "relaxations with the treatment undone, on the learned potential PET-MAD-S (1.6): 515 s on 16 vCPUs (Intel Xeon).", "HSE06 single points in our DFT code, from r²SCAN+rVV10's states, 2 runs (112 to 120 atoms): 30 to 32 s each on one H100.", "basin hopping on the learned potentials PET-MAD-XS and PET-MAD-S (1.6), 2 runs (112 atoms): 1,411 to 1,545 s each on 16 vCPUs (AMD EPYC).", "r²SCAN+rVV10 relaxations of a coverage's candidates in our DFT code, with other functionals' single points (112 atoms): 1,949 s on 16 vCPUs (AMD EPYC).", "relaxations with a learned potential, and not DFT, 2 runs (112 atoms): 1 s each on one shared H100.", "a look for atoms to remove, on the learned potential PET-MAD-S (1.6): 3 s on 16 vCPUs (Intel Xeon)."]}